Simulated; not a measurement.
{"formula": "Sr4HfTi3O12", "space_group": "Cmmm", "property": "lattice thermal conductivity", "of": {"temperature_K": 300}, "method": {"name": "harmonic phonons by finite displacements in r²SCAN", "program": "Our DFT code for the forces and phonopy 4.13 for the interpolation, with our own scripts for the force constants and sums", "known_error": "In our tests of r²SCAN, 11 of 136 crystals with a measured structure had an imaginary mode, and in 7 crystals whose lowest mode was at 20i to 73i cm⁻¹, VASP's lay within 9 cm⁻¹ of it."}, "notes": ["The values leave out spin–orbit coupling.", "The remaining notes are on the crystal's structure and ground state.", "The gap in r²SCAN is typically 20 to 30% too narrow, by our tests."], "caution": "Some of these results are doubtful; see the notes after them.", "structure": {"cell": {"a": 7.921, "b": 15.817, "c": 3.978}, "sites": [["Sr", "8p", 0.2419, 0.1278, 0], ["Hf", "2c", 0.5, 0, 0.5], ["Ti", "2d", 0, 0, 0.5], ["Ti", "4j", 0, 0.2493, 0.5], ["O", "2a", 0, 0, 0], ["O", "2b", 0.5, 0, 0], ["O", "4f", 0.25, 0.25, 0.5], ["O", "4h", 0.2417, 0, 0.5], ["O", "4i", 0, 0.2466, 0], ["O", "4j", 0, 0.1249, 0.5], ["O", "4j", 0, 0.3696, 0.5]], "relaxed_in": "r²SCAN", "starting_structure": "a calculated one from the Materials Project"}, "values": {"conductivity_W_per_m_K": null}, "ground_state": {"method": "r²SCAN", "program": "our DFT code", "energy_above_hull_meV_per_atom": 22, "magnetic_order": "none"}, "notes_on_the_results": {"notes": ["No conductivity was calculated, since the Boltzmann equation needs every phonon to be real.", "There are imaginary modes at 6 of the 6 wavevectors that were calculated. The lowest calculated mode is 179i cm⁻¹ at Γ. It has 50% of its kinetic energy on Ti and 47% on O, and moves the atoms mostly along c. So the crystal would distort at 0 K, unless zero-point motion prevents it. Heat can make such a structure stable, which harmonic phonons can't show."]}, "run_times": {"this_property": ["Our DFT code, r²SCAN single point (20 atoms, 96 k-points): 20 s on 4 vCPUs (AMD EPYC).", "Our DFT code, r²SCAN single point, 93 runs: from 10 s (20 atoms, 96 k-points) to 44 s (40 atoms, 48 k-points) on 16 vCPUs (AMD EPYC), summing to 43 min.", "Our DFT code, r²SCAN DFPT permittivity and Born charges with their ground state (20 atoms, 64 k-points, further k-points of its own for the field's response): 33 s on 16 vCPUs (AMD EPYC).", "phonopy, phonon spectrum and thermal properties from given force constants (20 atoms): 6 s on 4 vCPUs (AMD EPYC).", "phonopy, phonon density of states from given force constants (20 atoms): 4 s on 4 vCPUs (AMD EPYC).", "Together these used 12 vCPU-hours."]}}